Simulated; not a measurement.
{"material": "amorphous Al₀.₇Hf₀.₃O₁N₀.₄₃ on GaN", "family": "amorphous insulators on GaN and silicon carbide", "design": {"channel": "GaN", "host": "Al", "guest": "Hf", "share": 0.3, "nitrogen": 0.3}, "what": "one periodic stack of amorphous Al₀.₇Hf₀.₃O₁N₀.₄₃ and GaN(0001), with two interfaces", "formula": "Al37Ga120Hf16H18N145O59", "method": "Quenched from the melt with the learned potential PET-MAD, and partly relaxed in r²SCAN with the channel's inner planes held. The barriers use this stack's line-up, HSE06 edges for the channel, and dielectric-dependent PBE0 edges for the vibrating glass. The channel is two mirrored halves, whose backs are capped with hydrogen and face each other across a gap.", "check_against_measurements": {"summary": "Barriers for holes were compared with 18 photoemission values from three groups, mostly of simple oxides on GaN. A change of insulator within one group's values was 0.63 eV off, against 1.03 eV for predicting no change, but among the metal oxides alone it was hardly better than predicting no change. Barriers for electrons failed the same check (1.6 eV off, no better than no change), and oxynitrides, the interface's own dipole and the other properties are unchecked.", "properties": {"barrier for holes": {"bar": "missed, with an error in a change of 0.63 eV, where 0.5 was allowed and predicting no change gives 1.03", "least_change_taken_as_resolved": "0.65 eV"}}, "failed": {"barrier for electrons": "an error in a change of 1.63 eV, against a bar of 0.50 and 1.60 for predicting no change"}}, "known_limit": "Against 12 measured cases on GaN and SiC, ten of this method's conduction edges were within about 0.8 eV, as often high as low. MgO's was about 3 eV too low, and that of an oxide of Al and Ti 1.5 eV too high. So a change in the barrier for electrons between insulators was no better than predicting none.", "caveats": ["By our own rule, a cell is partly crystallised if its cations' strongest Bragg peak is over half a perfect crystal's. Glassy ones have 0.15 to 0.4 of it, and some lie between.", "The hybrid's gaps of these glasses can miss those of real films by about 2 eV either way. Silica's is 9.9 eV against a measured 8.9 (Afanas'ev and Stesmans, 2000), and MgO's barriers on GaN are 2.3 eV for holes and 0.1 for electrons, against a measured 1.2 and 2.8 (Supardan and colleagues, 2019)."], "against_photoemission": "This very pair wasn't compared. In the check's Al₂O₃ on GaN, the insulator's conduction edge over the channel's valence edge is 0.13 eV above the median of 3 series of measurements (whose values span 0.8 eV), and the barrier for holes is within 0.1 eV of the median of 2 series of measurements (whose values span 0.8 eV). Nitrogen moves the valence edge, and this design may miss by another amount.", "quench_ps": 13.8, "partly_crystallised": false, "strongest_bragg_peak_of_the_cations": 0.257, "barriers_ev": {"electrons": 1.969, "holes": -0.064}, "r2scan_gap_at_one_k_point_ev": 1.317, "largest_force_left_ev_angstrom": 0.073, "structure_from_learned_potential": {"lattice_angstrom": [[9.567, 5.524, 0.0], [-9.567, 5.524, 0.0], [0.0, 0.0, 46.278]], "sites_fractional": [["Ga", 0.9985, 0.5016, 0.6045], ["Ga", 0.1676, 0.8332, 0.6054], ["Ga", 0.0081, 0.0053, 0.6064], ["Ga", 0.17, 0.3406, 0.6061], ["Ga", 0.3376, 0.6684, 0.6048], ["Ga", 0.3392, 0.1675, 0.6058], ["Ga", 0.5027, 0.5052, 0.6093], ["Ga", 0.6714, 0.8359, 0.6074], ["Ga", 0.5037, 0.9985, 0.6082], ["Ga", 0.6623, 0.3291, 0.6055], ["Ga", 0.8326, 0.6658, 0.6054], ["Ga", 0.8377, 0.1701, 0.6032], ["N", 0.1673, 0.6654, 0.5918], ["N", 0.3372, 0.0006, 0.5925], ["N", 0.1723, 0.171, 0.5932], ["N", 0.3373, 0.5019, 0.592], ["N", 0.5056, 0.8357, 0.5924], ["N", 0.501, 0.3377, 0.5929], ["N", 0.6684, 0.6691, 0.5925], ["N", 0.8395, 0.0018, 0.5923], ["N", 0.6676, 0.166, 0.5923], ["N", 0.8302, 0.4984, 0.5921], ["N", 0.9998, 0.8351, 0.5932], ["N", 0.0037, 0.338, 0.5911], ["Ga", 0.167, 0.6663, 0.5498], ["Ga", 0.3345, 0.0003, 0.5503], ["Ga", 0.1674, 0.1673, 0.5503], ["Ga", 0.3344, 0.5002, 0.5502], ["Ga", 0.5013, 0.8342, 0.5503], ["Ga", 0.5, 0.3348, 0.5504], ["Ga", 0.666, 0.6666, 0.5505], ["Ga", 0.8338, 0.9992, 0.55], ["Ga", 0.6659, 0.1661, 0.5499], ["Ga", 0.8326, 0.4996, 0.5498], ["Ga", 0.9998, 0.8336, 0.5502], ["Ga", 0.0011, 0.3343, 0.5494], ["N", 0.0, 0.5, 0.5363], ["N", 0.1667, 0.8333, 0.5363], ["N", 0.0, 0.0, 0.5363], ["N", 0.1667, 0.3333, 0.5363], ["N", 0.3333, 0.6667, 0.5363], ["N", 0.3333, 0.1667, 0.5363], ["N", 0.5, 0.5, 0.5363], ["N", 0.6667, 0.8333, 0.5363], ["N", 0.5, 0.0, 0.5363], ["N", 0.6667, 0.3333, 0.5363], ["N", 0.8333, 0.6667, 0.5363], ["N", 0.8333, 0.1667, 0.5363], ["Ga", 0.0, 0.5, 0.494], ["Ga", 0.1667, 0.8333, 0.494], ["Ga", 0.0, 0.0, 0.494], ["Ga", 0.1667, 0.3333, 0.494], ["Ga", 0.3333, 0.6667, 0.494], ["Ga", 0.3333, 0.1667, 0.494], ["Ga", 0.5, 0.5, 0.494], ["Ga", 0.6667, 0.8333, 0.494], ["Ga", 0.5, 0.0, 0.494], ["Ga", 0.6667, 0.3333, 0.494], ["Ga", 0.8333, 0.6667, 0.494], ["Ga", 0.8333, 0.1667, 0.494], ["N", 0.1667, 0.6667, 0.4802], ["N", 0.3333, 1.0, 0.4802], ["N", 0.1667, 0.1667, 0.4802], ["N", 0.3333, 0.5, 0.4802], ["N", 0.5, 0.8333, 0.4802], ["N", 0.5, 0.3333, 0.4802], ["N", 0.6667, 0.6667, 0.4802], ["N", 0.8333, 1.0, 0.4802], ["N", 0.6667, 0.1667, 0.4802], ["N", 0.8333, 0.5, 0.4802], ["N", 0.0, 0.8333, 0.4802], ["N", 1.0, 0.3333, 0.4802], ["Ga", 0.1667, 0.6667, 0.4379], ["Ga", 0.3333, 1.0, 0.4379], ["Ga", 0.1667, 0.1667, 0.4379], ["Ga", 0.3333, 0.5, 0.4379], ["Ga", 0.5, 0.8333, 0.4379], ["Ga", 0.5, 0.3333, 0.4379], ["Ga", 0.6667, 0.6667, 0.4379], ["Ga", 0.8333, 1.0, 0.4379], ["Ga", 0.6667, 0.1667, 0.4379], ["Ga", 0.8333, 0.5, 0.4379], ["Ga", 0.0, 0.8333, 0.4379], ["Ga", 1.0, 0.3333, 0.4379], ["N", 0.0, 0.5, 0.4241], ["N", 0.1667, 0.8333, 0.4241], ["N", 0.0, 0.0, 0.4241], ["N", 0.1667, 0.3333, 0.4241], ["N", 0.3333, 0.6667, 0.4241], ["N", 0.3333, 0.1667, 0.4241], ["N", 0.5, 0.5, 0.4241], ["N", 0.6667, 0.8333, 0.4241], ["N", 0.5, 0.0, 0.4241], ["N", 0.6667, 0.3333, 0.4241], ["N", 0.8333, 0.6667, 0.4241], ["N", 0.8333, 0.1667, 0.4241], ["Ga", 0.0, 0.5, 0.3818], ["Ga", 0.1667, 0.8333, 0.3818], ["Ga", 0.0, 0.0, 0.3818], ["Ga", 0.1667, 0.3333, 0.3818], ["Ga", 0.3333, 0.6667, 0.3818], ["Ga", 0.3333, 0.1667, 0.3818], ["Ga", 0.5, 0.5, 0.3818], ["Ga", 0.6667, 0.8333, 0.3818], ["Ga", 0.5, 0.0, 0.3818], ["Ga", 0.6667, 0.3333, 0.3818], ["Ga", 0.8333, 0.6667, 0.3818], ["Ga", 0.8333, 0.1667, 0.3818], ["N", 0.1667, 0.6667, 0.368], ["N", 0.3333, 1.0, 0.368], ["N", 0.1667, 0.1667, 0.368], ["N", 0.3333, 0.5, 0.368], ["N", 0.5, 0.8333, 0.368], ["N", 0.5, 0.3333, 0.368], ["N", 0.6667, 0.6667, 0.368], ["N", 0.8333, 1.0, 0.368], ["N", 0.6667, 0.1667, 0.368], ["N", 0.8333, 0.5, 0.368], ["N", 0.0, 0.8333, 0.368], ["N", 1.0, 0.3333, 0.368], ["H", 0.3333, 1.0, 0.3459], ["H", 0.1667, 0.1667, 0.3459], ["H", 0.3333, 0.5, 0.3459], ["H", 0.5, 0.8333, 0.3459], ["H", 0.6667, 0.6667, 0.3459], ["H", 0.6667, 0.1667, 0.3459], ["H", 0.8333, 0.5, 0.3459], ["H", 0.0, 0.8333, 0.3459], ["H", 1.0, 0.3333, 0.3459], ["Ga", 0.9989, 0.5036, 0.0009], ["Ga", 0.166, 0.8338, 0.0005], ["Ga", 0.997, 0.9997, 0.0024], ["Ga", 0.1649, 0.3312, 0.9993], ["Ga", 0.3249, 0.6633, 0.0037], ["Ga", 0.3377, 0.1656, 0.9991], ["Ga", 0.5003, 0.4945, 0.9979], ["Ga", 0.6561, 0.8255, 0.9993], ["Ga", 0.4971, 0.9969, 0.0001], ["Ga", 0.6685, 0.3356, 0.0006], ["Ga", 0.8287, 0.6647, 0.0012], ["Ga", 0.8296, 0.1651, 0.9994], ["N", 0.1606, 0.6677, 0.0158], ["N", 0.3312, 0.9981, 0.014], ["N", 0.1688, 0.1665, 0.013], ["N", 0.3318, 0.4962, 0.0128], ["N", 0.4962, 0.8303, 0.0149], ["N", 0.5006, 0.331, 0.0141], ["N", 0.6618, 0.6641, 0.0136], ["N", 0.8251, 0.9955, 0.013], ["N", 0.6651, 0.1665, 0.0135], ["N", 0.831, 0.5006, 0.0149], ["N", 0.9977, 0.8323, 0.0137], ["N", 0.9992, 0.3322, 0.0132], ["Ga", 0.1655, 0.667, 0.0572], ["Ga", 0.3333, 1.0, 0.0561], ["Ga", 0.1682, 0.1674, 0.0559], ["Ga", 0.3336, 0.4988, 0.0558], ["Ga", 0.5004, 0.8337, 0.0566], ["Ga", 0.5003, 0.3332, 0.056], ["Ga", 0.6656, 0.6662, 0.0559], ["Ga", 0.8313, 0.9992, 0.056], ["Ga", 0.6665, 0.1669, 0.056], ["Ga", 0.8329, 0.4998, 0.0567], ["Ga", 0.0, 0.8327, 0.0564], ["Ga", 0.0002, 0.3332, 0.0558], ["N", 0.0, 0.5, 0.07], ["N", 0.1667, 0.8333, 0.07], ["N", 0.0, 0.0, 0.07], ["N", 0.1667, 0.3333, 0.07], ["N", 0.3333, 0.6667, 0.07], ["N", 0.3333, 0.1667, 0.07], ["N", 0.5, 0.5, 0.07], ["N", 0.6667, 0.8333, 0.07], ["N", 0.5, 0.0, 0.07], ["N", 0.6667, 0.3333, 0.07], ["N", 0.8333, 0.6667, 0.07], ["N", 0.8333, 0.1667, 0.07], ["Ga", 0.0, 0.5, 0.1122], ["Ga", 0.1667, 0.8333, 0.1122], ["Ga", 0.0, 0.0, 0.1122], ["Ga", 0.1667, 0.3333, 0.1122], ["Ga", 0.3333, 0.6667, 0.1122], ["Ga", 0.3333, 0.1667, 0.1122], ["Ga", 0.5, 0.5, 0.1122], ["Ga", 0.6667, 0.8333, 0.1122], ["Ga", 0.5, 0.0, 0.1122], ["Ga", 0.6667, 0.3333, 0.1122], ["Ga", 0.8333, 0.6667, 0.1122], ["Ga", 0.8333, 0.1667, 0.1122], ["N", 0.1667, 0.6667, 0.1261], ["N", 0.3333, 1.0, 0.1261], ["N", 0.1667, 0.1667, 0.1261], ["N", 0.3333, 0.5, 0.1261], ["N", 0.5, 0.8333, 0.1261], ["N", 0.5, 0.3333, 0.1261], ["N", 0.6667, 0.6667, 0.1261], ["N", 0.8333, 1.0, 0.1261], ["N", 0.6667, 0.1667, 0.1261], ["N", 0.8333, 0.5, 0.1261], ["N", 0.0, 0.8333, 0.1261], ["N", 1.0, 0.3333, 0.1261], ["Ga", 0.1667, 0.6667, 0.1684], ["Ga", 0.3333, 1.0, 0.1684], ["Ga", 0.1667, 0.1667, 0.1684], ["Ga", 0.3333, 0.5, 0.1684], ["Ga", 0.5, 0.8333, 0.1684], ["Ga", 0.5, 0.3333, 0.1684], ["Ga", 0.6667, 0.6667, 0.1684], ["Ga", 0.8333, 1.0, 0.1684], ["Ga", 0.6667, 0.1667, 0.1684], ["Ga", 0.8333, 0.5, 0.1684], ["Ga", 0.0, 0.8333, 0.1684], ["Ga", 1.0, 0.3333, 0.1684], ["N", 0.0, 0.5, 0.1822], ["N", 0.1667, 0.8333, 0.1822], ["N", 0.0, 0.0, 0.1822], ["N", 0.1667, 0.3333, 0.1822], ["N", 0.3333, 0.6667, 0.1822], ["N", 0.3333, 0.1667, 0.1822], ["N", 0.5, 0.5, 0.1822], ["N", 0.6667, 0.8333, 0.1822], ["N", 0.5, 0.0, 0.1822], ["N", 0.6667, 0.3333, 0.1822], ["N", 0.8333, 0.6667, 0.1822], ["N", 0.8333, 0.1667, 0.1822], ["Ga", 0.0, 0.5, 0.2245], ["Ga", 0.1667, 0.8333, 0.2245], ["Ga", 0.0, 0.0, 0.2245], ["Ga", 0.1667, 0.3333, 0.2245], ["Ga", 0.3333, 0.6667, 0.2245], ["Ga", 0.3333, 0.1667, 0.2245], ["Ga", 0.5, 0.5, 0.2245], ["Ga", 0.6667, 0.8333, 0.2245], ["Ga", 0.5, 0.0, 0.2245], ["Ga", 0.6667, 0.3333, 0.2245], ["Ga", 0.8333, 0.6667, 0.2245], ["Ga", 0.8333, 0.1667, 0.2245], ["N", 0.1667, 0.6667, 0.2383], ["N", 0.3333, 1.0, 0.2383], ["N", 0.1667, 0.1667, 0.2383], ["N", 0.3333, 0.5, 0.2383], ["N", 0.5, 0.8333, 0.2383], ["N", 0.5, 0.3333, 0.2383], ["N", 0.6667, 0.6667, 0.2383], ["N", 0.8333, 1.0, 0.2383], ["N", 0.6667, 0.1667, 0.2383], ["N", 0.8333, 0.5, 0.2383], ["N", 0.0, 0.8333, 0.2383], ["N", 1.0, 0.3333, 0.2383], ["H", 0.3333, 1.0, 0.2604], ["H", 0.1667, 0.1667, 0.2604], ["H", 0.3333, 0.5, 0.2604], ["H", 0.5, 0.8333, 0.2604], ["H", 0.6667, 0.6667, 0.2604], ["H", 0.6667, 0.1667, 0.2604], ["H", 0.8333, 0.5, 0.2604], ["H", 0.0, 0.8333, 0.2604], ["H", 1.0, 0.3333, 0.2604], ["N", 0.3916, 0.5787, 0.9218], ["N", 0.7789, 0.929, 0.7948], ["Al", 0.3283, 0.4076, 0.9388], ["N", 0.8697, 0.5462, 0.8609], ["Hf", 0.6016, 0.6451, 0.9285], ["Al", 0.8495, 0.5865, 0.78], ["O", 0.1565, 0.3072, 0.9565], ["O", 0.8726, 0.1745, 0.6427], ["N", 0.3528, 0.8217, 0.9137], ["O", 0.5813, 0.7524, 0.8868], ["Al", 0.2028, 0.198, 0.6603], ["Al", 0.3642, 0.8767, 0.7816], ["Al", 0.2027, 0.9005, 0.7245], ["O", 0.033, 0.0446, 0.65], ["O", 0.8223, 0.6702, 0.9606], ["Al", 0.6595, 0.3411, 0.7204], ["O", 0.6004, 0.7395, 0.753], ["Hf", 0.1495, 0.6681, 0.9349], ["Hf", 0.5471, 0.4388, 0.8184], ["Al", 0.1721, 0.4513, 0.8394], ["N", 0.3399, 0.8686, 0.7425], ["Al", 0.9582, 0.6802, 0.8334], ["O", 0.6901, 0.2917, 0.8582], ["Al", 0.6134, 0.9365, 0.6701], ["Al", 0.8444, 0.382, 0.8318], ["Al", 0.6984, 0.4429, 0.8782], ["O", 0.1924, 0.0423, 0.7402], ["Al", 0.8762, 0.7554, 0.7234], ["N", 0.7997, 0.3343, 0.7432], ["O", 0.0975, 0.0626, 0.7909], ["O", 0.7106, 0.4215, 0.7968], ["N", 0.4177, 0.557, 0.7128], ["Hf", 0.3465, 0.0053, 0.9308], ["Al", 0.1033, 0.5556, 0.7829], ["O", 0.9892, 0.0072, 0.9622], ["O", 0.9976, 0.6108, 0.7607], ["Hf", 0.3638, 0.6672, 0.8862], ["O", 0.5479, 0.4187, 0.7246], ["Al", 0.3557, 0.3327, 0.8749], ["O", 0.979, 0.6789, 0.9184], ["N", 0.1662, 0.3461, 0.6477], ["O", 0.6866, 0.0381, 0.9074], ["O", 0.6466, 0.3162, 0.6469], ["Al", 0.4244, 0.6983, 0.8099], ["N", 0.931, 0.972, 0.8585], ["O", 0.2807, 0.6899, 0.788], ["Hf", 0.3213, 0.6656, 0.7299], ["Hf", 0.8486, 0.1861, 0.7254], ["Al", 0.4873, 0.9995, 0.7196], ["O", 0.5666, 0.1768, 0.7005], ["Hf", 0.9445, 0.9285, 0.8164], ["O", 0.7577, 0.6331, 0.7526], ["Hf", 0.3403, 0.5162, 0.6698], ["Al", 0.694, 0.0218, 0.815], ["Al", 0.5996, 0.6102, 0.7273], ["O", 0.8032, 0.4743, 0.6969], ["Al", 0.6828, 0.679, 0.6615], ["O", 0.8056, 0.8133, 0.9152], ["Al", 0.9969, 0.338, 0.6588], ["N", 0.7071, 0.8559, 0.6487], ["N", 0.9877, 0.5158, 0.9605], ["O", 0.1564, 0.8095, 0.6438], ["Al", 0.8676, 0.0248, 0.6593], ["N", 0.3838, 0.2524, 0.8149], ["O", 0.3759, 0.1647, 0.9596], ["O", 0.2351, 0.1575, 0.8655], ["O", 0.5262, 0.204, 0.7597], ["O", 0.6879, 0.0152, 0.853], ["Hf", 0.9811, 0.8516, 0.9354], ["N", 0.1434, 0.4971, 0.7474], ["O", 0.8027, 0.6271, 0.6458], ["O", 0.3435, 0.1689, 0.6473], ["N", 0.4948, 0.9771, 0.9598], ["O", 0.2905, 0.3207, 0.757], ["O", 0.9822, 0.1042, 0.9086], ["O", 0.8541, 0.3947, 0.9113], ["N", 0.5259, 0.6036, 0.8062], ["O", 0.6742, 0.4921, 0.9145], ["Al", 0.8701, 0.3469, 0.9468], ["N", 0.1966, 0.6373, 0.6964], ["O", 0.728, 0.6961, 0.6991], ["Al", 0.9724, 0.4848, 0.8821], ["O", 0.54, 0.4278, 0.8629], ["O", 0.7544, 0.2106, 0.8069], ["O", 0.9036, 0.9082, 0.7375], ["N", 0.9953, 0.1893, 0.7503], ["N", 0.3064, 0.986, 0.7962], ["O", 0.4885, 0.8584, 0.6977], ["N", 0.527, 0.8931, 0.7969], ["Al", 0.3665, 0.3723, 0.7225], ["Hf", 0.7713, 0.9369, 0.885], ["Al", 0.8302, 0.5392, 0.9379], ["O", 0.147, 0.9774, 0.9104], ["Al", 0.9903, 0.153, 0.9446], ["O", 0.2956, 0.677, 0.9649], ["O", 0.6488, 0.0329, 0.7415], ["O", 0.1375, 0.4152, 0.8015], ["Hf", 0.3348, 0.1559, 0.775], ["N", 0.5041, 0.9978, 0.6492], ["O", 0.1409, 0.5695, 0.8971], ["Al", 0.4941, 0.153, 0.6639], ["O", 0.2718, 0.2856, 0.6924], ["O", 0.3201, 0.9723, 0.6942], ["N", 0.8352, 0.1749, 0.9566], ["O", 0.0318, 0.7555, 0.7148], ["Hf", 0.2959, 0.8098, 0.6683], ["O", 0.3428, 0.6744, 0.6452], ["N", 0.5382, 0.1691, 0.9159], ["Al", 0.6959, 0.7234, 0.7867], ["Al", 0.4491, 0.7989, 0.9462], ["Al", 0.801, 0.4727, 0.6592], ["Al", 0.6469, 0.9078, 0.7655], ["Hf", 0.2822, 0.0384, 0.8354], ["O", 0.27, 0.4242, 0.8664], ["O", 0.1635, 0.8475, 0.9586], ["O", 0.408, 0.006, 0.8596], ["Hf", 0.5907, 0.1048, 0.8768], ["O", 0.7804, 0.0422, 0.69], ["O", 0.3724, 0.3144, 0.9128], ["O", 0.0887, 0.8577, 0.8381], ["O", 0.7019, 0.3534, 0.9587], ["O", 0.6, 0.7838, 0.9586], ["Al", 0.1436, 0.3455, 0.7653], ["N", 0.4989, 0.4638, 0.958], ["O", 0.949, 0.4607, 0.6446], ["Hf", 0.0013, 0.5282, 0.7198], ["O", 0.9779, 0.5467, 0.8112], ["N", 0.5093, 0.5388, 0.6496], ["O", 0.9938, 0.3891, 0.8526], ["O", 0.3122, 0.6409, 0.8418], ["Al", 0.0788, 0.0573, 0.8842], ["Al", 0.6465, 0.0993, 0.9389], ["Al", 0.04, 0.0515, 0.7531], ["O", 0.9665, 0.342, 0.6958], ["Al", 0.6922, 0.2682, 0.7761], ["Al", 0.5186, 0.3176, 0.9372], ["N", 0.8452, 0.711, 0.8071]]}, "structure_after_r2scan": {"lattice_angstrom": [[9.567, 5.524, 0.0], [-9.567, 5.524, 0.0], [0.0, 0.0, 46.278]], "sites_fractional": [["Ga", 0.9973, 0.5009, 0.6049], ["Ga", 0.167, 0.8325, 0.6057], ["Ga", 0.0073, 0.005, 0.6067], ["Ga", 0.1691, 0.3403, 0.6063], ["Ga", 0.3366, 0.668, 0.605], ["Ga", 0.3384, 0.1671, 0.6061], ["Ga", 0.5016, 0.5053, 0.6096], ["Ga", 0.6708, 0.8354, 0.6075], ["Ga", 0.5027, 0.9979, 0.6083], ["Ga", 0.6615, 0.3284, 0.6059], ["Ga", 0.8316, 0.6646, 0.6058], ["Ga", 0.8372, 0.1695, 0.6034], ["N", 0.1663, 0.6646, 0.5919], ["N", 0.3362, 0.0003, 0.5926], ["N", 0.1715, 0.1705, 0.5932], ["N", 0.3366, 0.5018, 0.5921], ["N", 0.5048, 0.835, 0.5925], ["N", 0.5003, 0.3373, 0.593], ["N", 0.668, 0.6686, 0.5926], ["N", 0.8392, 0.0016, 0.5923], ["N", 0.6674, 0.1659, 0.5923], ["N", 0.8295, 0.4978, 0.5921], ["N", 0.999, 0.8346, 0.5934], ["N", 0.0028, 0.3377, 0.5912], ["Ga", 0.1669, 0.6662, 0.55], ["Ga", 0.3344, 0.0003, 0.5505], ["Ga", 0.1675, 0.1674, 0.5505], ["Ga", 0.3345, 0.5003, 0.5504], ["Ga", 0.5012, 0.8342, 0.5505], ["Ga", 0.5, 0.3349, 0.5507], ["Ga", 0.666, 0.6666, 0.5507], ["Ga", 0.8338, 0.9992, 0.5502], ["Ga", 0.6659, 0.1662, 0.5502], ["Ga", 0.8325, 0.4995, 0.55], ["Ga", 0.9996, 0.8336, 0.5505], ["Ga", 0.0011, 0.3344, 0.5496], ["N", 0.0, 0.5, 0.5363], ["N", 0.1667, 0.8333, 0.5363], ["N", 0.0, 0.0, 0.5363], ["N", 0.1667, 0.3333, 0.5363], ["N", 0.3333, 0.6667, 0.5363], ["N", 0.3333, 0.1667, 0.5363], ["N", 0.5, 0.5, 0.5363], ["N", 0.6667, 0.8333, 0.5363], ["N", 0.5, 0.0, 0.5363], ["N", 0.6667, 0.3333, 0.5363], ["N", 0.8333, 0.6667, 0.5363], ["N", 0.8333, 0.1667, 0.5363], ["Ga", 0.0, 0.5, 0.494], ["Ga", 0.1667, 0.8333, 0.494], ["Ga", 0.0, 0.0, 0.494], ["Ga", 0.1667, 0.3333, 0.494], ["Ga", 0.3333, 0.6667, 0.494], ["Ga", 0.3333, 0.1667, 0.494], ["Ga", 0.5, 0.5, 0.494], ["Ga", 0.6667, 0.8333, 0.494], ["Ga", 0.5, 0.0, 0.494], ["Ga", 0.6667, 0.3333, 0.494], ["Ga", 0.8333, 0.6667, 0.494], ["Ga", 0.8333, 0.1667, 0.494], ["N", 0.1667, 0.6667, 0.4802], ["N", 0.3333, 1.0, 0.4802], ["N", 0.1667, 0.1667, 0.4802], ["N", 0.3333, 0.5, 0.4802], ["N", 0.5, 0.8333, 0.4802], ["N", 0.5, 0.3333, 0.4802], ["N", 0.6667, 0.6667, 0.4802], ["N", 0.8333, 1.0, 0.4802], ["N", 0.6667, 0.1667, 0.4802], ["N", 0.8333, 0.5, 0.4802], ["N", 0.0, 0.8333, 0.4802], ["N", 1.0, 0.3333, 0.4802], ["Ga", 0.1667, 0.6667, 0.4379], ["Ga", 0.3333, 1.0, 0.4379], ["Ga", 0.1667, 0.1667, 0.4379], ["Ga", 0.3333, 0.5, 0.4379], ["Ga", 0.5, 0.8333, 0.4379], ["Ga", 0.5, 0.3333, 0.4379], ["Ga", 0.6667, 0.6667, 0.4379], ["Ga", 0.8333, 1.0, 0.4379], ["Ga", 0.6667, 0.1667, 0.4379], ["Ga", 0.8333, 0.5, 0.4379], ["Ga", 0.0, 0.8333, 0.4379], ["Ga", 1.0, 0.3333, 0.4379], ["N", 0.0, 0.5, 0.4241], ["N", 0.1667, 0.8333, 0.4241], ["N", 0.0, 0.0, 0.4241], ["N", 0.1667, 0.3333, 0.4241], ["N", 0.3333, 0.6667, 0.4241], ["N", 0.3333, 0.1667, 0.4241], ["N", 0.5, 0.5, 0.4241], ["N", 0.6667, 0.8333, 0.4241], ["N", 0.5, 0.0, 0.4241], ["N", 0.6667, 0.3333, 0.4241], ["N", 0.8333, 0.6667, 0.4241], ["N", 0.8333, 0.1667, 0.4241], ["Ga", 0.0, 0.5, 0.3818], ["Ga", 0.1667, 0.8333, 0.3818], ["Ga", 0.0, 0.0, 0.3818], ["Ga", 0.1667, 0.3333, 0.3818], ["Ga", 0.3333, 0.6667, 0.3818], ["Ga", 0.3333, 0.1667, 0.3818], ["Ga", 0.5, 0.5, 0.3818], ["Ga", 0.6667, 0.8333, 0.3818], ["Ga", 0.5, 0.0, 0.3818], ["Ga", 0.6667, 0.3333, 0.3818], ["Ga", 0.8333, 0.6667, 0.3818], ["Ga", 0.8333, 0.1667, 0.3818], ["N", 0.1667, 0.6667, 0.368], ["N", 0.3333, 1.0, 0.368], ["N", 0.1667, 0.1667, 0.368], ["N", 0.3333, 0.5, 0.368], ["N", 0.5, 0.8333, 0.368], ["N", 0.5, 0.3333, 0.368], ["N", 0.6667, 0.6667, 0.368], ["N", 0.8333, 1.0, 0.368], ["N", 0.6667, 0.1667, 0.368], ["N", 0.8333, 0.5, 0.368], ["N", 0.0, 0.8333, 0.368], ["N", 1.0, 0.3333, 0.368], ["H", 0.3333, 1.0, 0.3459], ["H", 0.1667, 0.1667, 0.3459], ["H", 0.3333, 0.5, 0.3459], ["H", 0.5, 0.8333, 0.3459], ["H", 0.6667, 0.6667, 0.3459], ["H", 0.6667, 0.1667, 0.3459], ["H", 0.8333, 0.5, 0.3459], ["H", 0.0, 0.8333, 0.3459], ["H", 1.0, 0.3333, 0.3459], ["Ga", 0.9993, 0.5039, 0.0006], ["Ga", 0.1668, 0.8342, 0.0001], ["Ga", 0.9976, 0.9998, 0.0021], ["Ga", 0.1658, 0.3313, 0.9992], ["Ga", 0.3255, 0.6638, 0.0036], ["Ga", 0.3388, 0.1653, 0.9988], ["Ga", 0.501, 0.4942, 0.9977], ["Ga", 0.6562, 0.8251, 0.999], ["Ga", 0.4973, 0.9959, 0.9996], ["Ga", 0.669, 0.3355, 0.0004], ["Ga", 0.8292, 0.6649, 0.001], ["Ga", 0.8297, 0.1648, 0.9992], ["N", 0.1611, 0.6682, 0.0158], ["N", 0.3319, 0.9979, 0.014], ["N", 0.1697, 0.1666, 0.013], ["N", 0.3323, 0.4965, 0.0129], ["N", 0.4969, 0.83, 0.0149], ["N", 0.5012, 0.3306, 0.0142], ["N", 0.6626, 0.6642, 0.0136], ["N", 0.8257, 0.9954, 0.013], ["N", 0.6654, 0.1663, 0.0134], ["N", 0.8313, 0.5009, 0.0149], ["N", 0.9984, 0.8326, 0.0136], ["N", 0.9999, 0.3321, 0.0132], ["Ga", 0.1654, 0.6671, 0.057], ["Ga", 0.3334, 0.9999, 0.0559], ["Ga", 0.1683, 0.1675, 0.0557], ["Ga", 0.3336, 0.4988, 0.0556], ["Ga", 0.5004, 0.8337, 0.0565], ["Ga", 0.5003, 0.3331, 0.0559], ["Ga", 0.6656, 0.6663, 0.0557], ["Ga", 0.8312, 0.9992, 0.0557], ["Ga", 0.6664, 0.1668, 0.0557], ["Ga", 0.8328, 0.5, 0.0565], ["Ga", 0.0001, 0.8327, 0.0561], ["Ga", 0.0003, 0.3332, 0.0557], ["N", 0.0, 0.5, 0.07], ["N", 0.1667, 0.8333, 0.07], ["N", 0.0, 0.0, 0.07], ["N", 0.1667, 0.3333, 0.07], ["N", 0.3333, 0.6667, 0.07], ["N", 0.3333, 0.1667, 0.07], ["N", 0.5, 0.5, 0.07], ["N", 0.6667, 0.8333, 0.07], ["N", 0.5, 0.0, 0.07], ["N", 0.6667, 0.3333, 0.07], ["N", 0.8333, 0.6667, 0.07], ["N", 0.8333, 0.1667, 0.07], ["Ga", 0.0, 0.5, 0.1122], ["Ga", 0.1667, 0.8333, 0.1122], ["Ga", 0.0, 0.0, 0.1122], ["Ga", 0.1667, 0.3333, 0.1122], ["Ga", 0.3333, 0.6667, 0.1122], ["Ga", 0.3333, 0.1667, 0.1122], ["Ga", 0.5, 0.5, 0.1122], ["Ga", 0.6667, 0.8333, 0.1122], ["Ga", 0.5, 0.0, 0.1122], ["Ga", 0.6667, 0.3333, 0.1122], ["Ga", 0.8333, 0.6667, 0.1122], ["Ga", 0.8333, 0.1667, 0.1122], ["N", 0.1667, 0.6667, 0.1261], ["N", 0.3333, 1.0, 0.1261], ["N", 0.1667, 0.1667, 0.1261], ["N", 0.3333, 0.5, 0.1261], ["N", 0.5, 0.8333, 0.1261], ["N", 0.5, 0.3333, 0.1261], ["N", 0.6667, 0.6667, 0.1261], ["N", 0.8333, 1.0, 0.1261], ["N", 0.6667, 0.1667, 0.1261], ["N", 0.8333, 0.5, 0.1261], ["N", 0.0, 0.8333, 0.1261], ["N", 1.0, 0.3333, 0.1261], ["Ga", 0.1667, 0.6667, 0.1684], ["Ga", 0.3333, 1.0, 0.1684], ["Ga", 0.1667, 0.1667, 0.1684], ["Ga", 0.3333, 0.5, 0.1684], ["Ga", 0.5, 0.8333, 0.1684], ["Ga", 0.5, 0.3333, 0.1684], ["Ga", 0.6667, 0.6667, 0.1684], ["Ga", 0.8333, 1.0, 0.1684], ["Ga", 0.6667, 0.1667, 0.1684], ["Ga", 0.8333, 0.5, 0.1684], ["Ga", 0.0, 0.8333, 0.1684], ["Ga", 1.0, 0.3333, 0.1684], ["N", 0.0, 0.5, 0.1822], ["N", 0.1667, 0.8333, 0.1822], ["N", 0.0, 0.0, 0.1822], ["N", 0.1667, 0.3333, 0.1822], ["N", 0.3333, 0.6667, 0.1822], ["N", 0.3333, 0.1667, 0.1822], ["N", 0.5, 0.5, 0.1822], ["N", 0.6667, 0.8333, 0.1822], ["N", 0.5, 0.0, 0.1822], ["N", 0.6667, 0.3333, 0.1822], ["N", 0.8333, 0.6667, 0.1822], ["N", 0.8333, 0.1667, 0.1822], ["Ga", 0.0, 0.5, 0.2245], ["Ga", 0.1667, 0.8333, 0.2245], ["Ga", 0.0, 0.0, 0.2245], ["Ga", 0.1667, 0.3333, 0.2245], ["Ga", 0.3333, 0.6667, 0.2245], ["Ga", 0.3333, 0.1667, 0.2245], ["Ga", 0.5, 0.5, 0.2245], ["Ga", 0.6667, 0.8333, 0.2245], ["Ga", 0.5, 0.0, 0.2245], ["Ga", 0.6667, 0.3333, 0.2245], ["Ga", 0.8333, 0.6667, 0.2245], ["Ga", 0.8333, 0.1667, 0.2245], ["N", 0.1667, 0.6667, 0.2383], ["N", 0.3333, 1.0, 0.2383], ["N", 0.1667, 0.1667, 0.2383], ["N", 0.3333, 0.5, 0.2383], ["N", 0.5, 0.8333, 0.2383], ["N", 0.5, 0.3333, 0.2383], ["N", 0.6667, 0.6667, 0.2383], ["N", 0.8333, 1.0, 0.2383], ["N", 0.6667, 0.1667, 0.2383], ["N", 0.8333, 0.5, 0.2383], ["N", 0.0, 0.8333, 0.2383], ["N", 1.0, 0.3333, 0.2383], ["H", 0.3333, 1.0, 0.2604], ["H", 0.1667, 0.1667, 0.2604], ["H", 0.3333, 0.5, 0.2604], ["H", 0.5, 0.8333, 0.2604], ["H", 0.6667, 0.6667, 0.2604], ["H", 0.6667, 0.1667, 0.2604], ["H", 0.8333, 0.5, 0.2604], ["H", 0.0, 0.8333, 0.2604], ["H", 1.0, 0.3333, 0.2604], ["N", 0.3942, 0.5821, 0.9226], ["N", 0.7777, 0.9275, 0.795], ["Al", 0.3298, 0.4091, 0.9388], ["N", 0.8687, 0.5454, 0.861], ["Hf", 0.6047, 0.6461, 0.9281], ["Al", 0.8488, 0.5863, 0.7801], ["O", 0.1577, 0.3074, 0.9567], ["O", 0.8721, 0.173, 0.6428], ["N", 0.3516, 0.8197, 0.9138], ["O", 0.5813, 0.7507, 0.8869], ["Al", 0.2018, 0.1988, 0.6607], ["Al", 0.3634, 0.8775, 0.7817], ["Al", 0.203, 0.9016, 0.7245], ["O", 0.0325, 0.0451, 0.6499], ["O", 0.8236, 0.671, 0.9605], ["Al", 0.6562, 0.3374, 0.7215], ["O", 0.601, 0.7389, 0.7532], ["Hf", 0.1502, 0.6678, 0.9346], ["Hf", 0.549, 0.441, 0.8188], ["Al", 0.1715, 0.4514, 0.8396], ["N", 0.3394, 0.8694, 0.7425], ["Al", 0.9564, 0.6798, 0.8335], ["O", 0.6892, 0.2911, 0.8584], ["Al", 0.6125, 0.9357, 0.6703], ["Al", 0.844, 0.3825, 0.8318], ["Al", 0.6978, 0.4422, 0.8782], ["O", 0.1951, 0.0442, 0.7401], ["Al", 0.8766, 0.7539, 0.7235], ["N", 0.8017, 0.3342, 0.7434], ["O", 0.0971, 0.0619, 0.7909], ["O", 0.7121, 0.4214, 0.7972], ["N", 0.4185, 0.5582, 0.7132], ["Hf", 0.3472, 0.0042, 0.9299], ["Al", 0.1019, 0.5553, 0.7831], ["O", 0.9902, 0.0075, 0.962], ["O", 0.9967, 0.6111, 0.7609], ["Hf", 0.364, 0.6646, 0.886], ["O", 0.5461, 0.4173, 0.7247], ["Al", 0.3558, 0.3346, 0.8752], ["O", 0.9799, 0.679, 0.9184], ["N", 0.1646, 0.3454, 0.6477], ["O", 0.6885, 0.0387, 0.9073], ["O", 0.6438, 0.3138, 0.647], ["Al", 0.4233, 0.6984, 0.8097], ["N", 0.931, 0.9736, 0.8584], ["O", 0.2801, 0.6903, 0.7877], ["Hf", 0.3201, 0.664, 0.7309], ["Hf", 0.8486, 0.1848, 0.7258], ["Al", 0.4879, 0.9986, 0.7199], ["O", 0.5666, 0.1747, 0.7007], ["Hf", 0.9439, 0.9286, 0.8163], ["O", 0.7579, 0.6322, 0.7524], ["Hf", 0.3375, 0.5155, 0.6706], ["Al", 0.6939, 0.0207, 0.8149], ["Al", 0.6001, 0.6096, 0.7277], ["O", 0.8, 0.4707, 0.6974], ["Al", 0.6809, 0.6772, 0.662], ["O", 0.8063, 0.8139, 0.9151], ["Al", 0.995, 0.3367, 0.6592], ["N", 0.7062, 0.8546, 0.6487], ["N", 0.9872, 0.516, 0.9604], ["O", 0.1549, 0.807, 0.6439], ["Al", 0.8666, 0.0233, 0.6597], ["N", 0.3872, 0.2544, 0.8149], ["O", 0.3779, 0.1632, 0.9597], ["O", 0.2348, 0.1613, 0.8652], ["O", 0.5302, 0.2083, 0.7592], ["O", 0.685, 0.0123, 0.8529], ["Hf", 0.9822, 0.852, 0.9349], ["N", 0.1409, 0.4958, 0.7476], ["O", 0.7988, 0.6233, 0.6458], ["O", 0.3414, 0.1685, 0.6474], ["N", 0.4952, 0.9728, 0.9595], ["O", 0.2892, 0.3211, 0.7573], ["O", 0.9842, 0.1062, 0.9084], ["O", 0.8545, 0.3959, 0.9115], ["N", 0.5246, 0.6035, 0.8064], ["O", 0.6754, 0.4924, 0.9147], ["Al", 0.869, 0.3463, 0.9467], ["N", 0.198, 0.6334, 0.6966], ["O", 0.728, 0.695, 0.6993], ["Al", 0.9721, 0.4844, 0.8821], ["O", 0.5391, 0.4277, 0.8634], ["O", 0.7553, 0.2107, 0.8072], ["O", 0.907, 0.9082, 0.7371], ["N", 0.9957, 0.1881, 0.7502], ["N", 0.3096, 0.99, 0.7963], ["O", 0.4869, 0.8577, 0.6975], ["N", 0.5259, 0.8925, 0.7969], ["Al", 0.3657, 0.3733, 0.7229], ["Hf", 0.7713, 0.9371, 0.8847], ["Al", 0.8317, 0.5393, 0.9379], ["O", 0.1469, 0.9771, 0.9098], ["Al", 0.9916, 0.1535, 0.9444], ["O", 0.2948, 0.676, 0.9651], ["O", 0.6481, 0.0308, 0.7415], ["O", 0.1369, 0.4148, 0.8019], ["Hf", 0.3383, 0.1591, 0.7748], ["N", 0.5029, 0.9963, 0.6492], ["O", 0.1405, 0.5683, 0.8972], ["Al", 0.4897, 0.1485, 0.6647], ["O", 0.2706, 0.2894, 0.6924], ["O", 0.3194, 0.9731, 0.6938], ["N", 0.8357, 0.1744, 0.9567], ["O", 0.0326, 0.7545, 0.7146], ["Hf", 0.2931, 0.8066, 0.669], ["O", 0.3404, 0.6733, 0.6451], ["N", 0.5402, 0.1683, 0.9162], ["Al", 0.6949, 0.7231, 0.7872], ["Al", 0.448, 0.7929, 0.9456], ["Al", 0.7975, 0.4692, 0.6598], ["Al", 0.6447, 0.9061, 0.7657], ["Hf", 0.2806, 0.0386, 0.8353], ["O", 0.2714, 0.4286, 0.8673], ["O", 0.1638, 0.8484, 0.9586], ["O", 0.4058, 0.0081, 0.8604], ["Hf", 0.5908, 0.1039, 0.8764], ["O", 0.7796, 0.0408, 0.6901], ["O", 0.3731, 0.315, 0.913], ["O", 0.0874, 0.8573, 0.8378], ["O", 0.7029, 0.3541, 0.959], ["O", 0.6013, 0.7822, 0.9588], ["Al", 0.1417, 0.3448, 0.7657], ["N", 0.4995, 0.4625, 0.958], ["O", 0.9458, 0.4582, 0.6446], ["Hf", 0.9995, 0.5267, 0.7202], ["O", 0.9779, 0.547, 0.8114], ["N", 0.5066, 0.5389, 0.6499], ["O", 0.9931, 0.3884, 0.8529], ["O", 0.3105, 0.6408, 0.8416], ["Al", 0.0792, 0.0589, 0.8837], ["Al", 0.6459, 0.0963, 0.9386], ["Al", 0.0415, 0.0511, 0.7532], ["O", 0.965, 0.3401, 0.696], ["Al", 0.6945, 0.2695, 0.7765], ["Al", 0.5187, 0.316, 0.9373], ["N", 0.8437, 0.7102, 0.8071]]}, "definitions": "The barrier for holes is the channel's valence edge less the insulator's, and that for electrons is the insulator's conduction edge less the channel's. By our own rule, the glass's valence edge passes over one filled level for every 20 anions, which in oxides usually puts it 0.2 to 0.7 eV under the highest, and with nitrogen can put it further. Its conduction edge passes over up to as many empty levels that are spread over fewer than ten atoms.", "run_times": ["r²SCAN and HSE06 on the channel's crystal (4 atoms): 11 s on 16 vCPUs (Intel Xeon).", "melt, quench and vibrations of the glass with PET-MAD, 6 runs (122 atoms): 1,788 to 2,610 s each on 4 vCPUs (AMD EPYC, Intel Xeon).", "r²SCAN relaxation of the glass in the DFT code, 6 runs (122 atoms): 153 to 693 s each on 16 vCPUs (AMD EPYC).", "levels of the glass in the DFT code, once with HSE06 and twice with dielectric-dependent PBE0, 6 runs (122 atoms): 315 to 506 s each on 16 vCPUs (AMD EPYC).", "melt and quench of the insulator on the channel with PET-MAD, 10 runs (305 atoms): 1,012 to 1,659 s each on 16 vCPUs (AMD EPYC, Intel Xeon).", "r²SCAN relaxation of the stack in the DFT code, 10 runs (395 atoms): 404 to 1,120 s each on 16 vCPUs (Intel Xeon)."]}